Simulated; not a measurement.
{"material": "Cr₃Ga on SiGe(110)", "family": "metallic compounds on silicon and germanium", "design": {"semiconductor": "SiGe", "face": "(110)", "contact": "Cr3Ga"}, "name": "Cr₃Ga on SiGe(110)", "semiconductor": "SiGe", "semiconductor_face": "(110)", "contact": "Cr3Ga", "contact_structure": "relaxed from COD 1524415", "contact_space_group": "Pm-3n", "spin": "none, so any magnetic order is left out", "terminating_element": null, "segregated_element": null, "method": "Periodic cells of alternating semiconductor and contact, each with two interfaces and its own orientation of the contact, which takes the strain. The learned potential PET-MAD chose each cell's endings and arrangement. Our DFT code then relaxed all but the semiconductor's middle in r²SCAN (PAW, 480 eV). A barrier joins r²SCAN's Fermi level to the bulk's HSE06 band edges through the electrostatic potential in that middle, with spin–orbit coupling in the valence edge. It and the interface energy are means of the cell's two interfaces. The interface energy is against the bulk semiconductor and the strained contact, whose strain energy is the learned potential's, at the chemical potentials given, which are in the middle of any range that is left free, and against the pure element for any added atoms. That with no reservoir has each cell at the potentials that favour it least, of those that the two crystals allow. A relaxation has settled once its forces are under 0.12 eV/Å and the next step promises under 0.03 eV, or once they are under 0.35 eV/Å and two steps have gained under 0.03 eV.", "check_against_measurements": {"summary": "This method failed its comparison with measurements on such contacts. Against published barriers of 12 compound contacts on Si and Ge, half of them sputtered nitrides and most with one reading, it was 0.30 eV off (root mean square). The difference between two contacts was 0.36 eV off, which is worse than the 0.26 eV of predicting none, and had the right sign in only 7 of 18 pairs that differ by 0.2 eV or more. Three of the nitrides, including the worst miss, had an amorphous layer at the interface, which the calculation lacks, but it fails without them too. SiGe and interface energies are unchecked. So these values are this method's, and aren't known to be a real contact's.", "properties": {}}, "notes": ["with one cell, the barrier is that of the arrangement found, and another search could give a different one", "every interface is clean and at 0 K; the search lets the outer 3 to 4 Å of each crystal mix, which for a reactive metal can take up most or all of the contact, as that may be only 11 Å thick", "the search is short and can miss the lowest arrangement, and the barriers have no image lowering or band bending", "the k-mesh is shifted to leave out the zone's centre, so states at a band's very edge aren't sampled; a negative barrier means that the Fermi level lies in the band, and its size is rough", "VASP supplied the band edges' small steps from the k-mesh to the true extrema, and the spin–orbit shift", "SiGe is an ordered crystal, which stands for the alloy with equal parts"], "electron_barrier_eV": 0.47, "hole_barrier_eV": 0.56, "hse06_band_gap_eV": 1.03, "interface_energy_J_per_m2": 1.24, "interface_energy_with_no_reservoir_J_per_m2": 1.3, "values_are": "means over the cells", "cells_without_a_result": 0, "barrier_standard_error_eV": 0.26, "barrier_standard_error_is": "from the difference between a cell's two interfaces", "chemical_potentials_against_the_elements_eV": {"Si": 0.01, "Ge": 0.01, "Cr": -0.03, "Ga": -0.12}, "cells": [{"contact_face": "(110)", "contact_strains_percent": [-0.6, -0.6], "area_angstrom2": 87.0, "formula": "Cr72Ga19Ge49Si52", "electron_barrier_eV": 0.47, "hole_barrier_eV": 0.56, "interface_energy_J_per_m2": 1.24, "rough_electron_barriers_at_the_semiconductors_upper_and_lower_faces_from_the_field_in_its_middle_eV": [0.73, 0.21], "k_mesh": [4, 2, 1], "largest_force_eV_per_angstrom": 0.045, "relaxation_settled": true, "thickest_mixed_layer_angstrom": 1.2, "contact_atoms": 91, "contact_atoms_over_3.6_angstrom_from_the_semiconductors": 54, "structure_from_the_learned_potential": {"lattice_angstrom": [[7.841, 0.0, 0.0], [0.0, 11.089, 0.0], [-3.634, 2.991, 36.081]], "species": ["Cr", "Cr", "Cr", "Cr", "Cr", "Cr", "Ga", "Ga", "Ga", "Ga", "Ga", "Ga", "Cr", "Cr", "Cr", "Cr", "Cr", "Cr", "Cr", "Cr", "Cr", "Cr", "Cr", "Cr", "Cr", "Cr", "Cr", "Cr", "Cr", "Cr", "Si", "Si", "Si", "Si", "Si", "Ge", "Si", "Si", "Ga", "Ge", "Ge", "Si", "Ge", "Ge", "Si", "Si", "Ge", "Ge", "Ge", "Si", "Ge", "Si", "Si", "Si", "Si", "Si", "Ge", "Ge", "Ge", "Ge", "Si", "Si", "Si", "Si", "Ge", "Ge", "Ge", "Ge", "Si", "Si", "Si", "Si", "Ge", "Ge", "Ge", "Ge", "Si", "Si", "Si", "Si", "Ge", "Ge", "Ge", "Ge", "Si", "Si", "Si", "Si", "Ge", "Ge", "Ge", "Ge", "Si", "Si", "Si", "Si", "Ge", "Ge", "Ge", "Ge", "Si", "Si", "Si", "Si", "Ge", "Ge", "Ge", "Ge", "Ge", "Si", "Si", "Si", "Ge", "Ge", "Ge", "Si", "Ge", "Si", "Ge", "Ge", "Si", "Si", "Ge", "Si", "Ge", "Si", "Ge", "Ge", "Ge", "Si", "Si", "Si", "Cr", "Cr", "Cr", "Cr", "Cr", "Cr", "Cr", "Cr", "Cr", "Cr", "Cr", "Cr", "Cr", "Cr", "Cr", "Cr", "Cr", "Cr", "Ga", "Ga", "Ga", "Ga", "Ga", "Ga", "Cr", "Cr", "Cr", "Cr", "Cr", "Cr", "Cr", "Cr", "Cr", "Cr", "Cr", "Cr", "Cr", "Cr", "Cr", "Cr", "Cr", "Cr", "Ga", "Ga", "Ga", "Ga", "Ga", "Ga", "Cr", "Cr", "Cr", "Cr", "Cr", "Cr", "Cr", "Cr", "Cr", "Cr", "Cr", "Cr"], "cartesian_positions_angstrom": [[2.292, 0.432, -15.236], [7.508, 6.851, -15.204], [7.538, 4.117, -15.205], [4.898, 10.576, -15.202], [2.262, 3.183, -15.194], [4.88, 7.797, -15.182], [6.874, 9.174, -14.427], [4.241, 1.82, -14.433], [2.906, 9.196, -14.418], [5.56, 5.487, -14.38], [0.33, 1.802, -14.36], [1.636, 5.476, -14.333], [6.23, 0.431, -13.631], [3.559, 6.86, -13.606], [1.009, 7.794, -13.594], [6.179, 3.155, -13.562], [0.943, 10.565, -13.556], [3.625, 4.14, -13.546], [4.89, 9.205, -12.883], [3.605, 11.044, -12.867], [2.308, 1.768, -12.798], [6.202, 7.359, -12.78], [7.513, 5.481, -12.776], [0.976, 3.63, -12.73], [7.492, 9.662, -11.999], [4.899, 2.164, -12.005], [2.299, 8.722, -11.967], [7.618, 1.428, -11.861], [4.965, 5.134, -11.921], [2.127, 5.86, -11.748], [4.229, 7.43, -11.426], [5.583, 10.994, -11.43], [0.302, 7.466, -11.365], [1.675, 10.983, -11.325], [6.762, 3.616, -11.317], [3.074, 3.594, -11.223], [1.446, 2.092, -10.3], [0.325, 5.182, -10.231], [3.699, 9.944, -10.288], [6.183, 6.783, -9.954], [7.476, 10.796, -9.823], [3.877, 5.461, -9.811], [5.883, 1.75, -9.807], [2.322, 7.407, -9.764], [1.912, 2.679, -8.0], [5.871, 8.206, -7.914], [0.111, 4.251, -7.919], [3.976, 9.68, -7.851], [3.852, 4.123, -7.814], [5.936, 2.93, -7.778], [7.788, 9.639, -7.713], [1.98, 8.381, -7.661], [-0.017, 0.028, -5.851], [0.006, 5.539, -5.894], [3.948, 0.025, -5.918], [3.908, 5.522, -5.874], [5.876, 6.902, -5.894], [5.892, 1.433, -5.89], [1.958, 6.891, -5.818], [1.958, 1.38, -5.938], [1.96, 2.772, -3.921], [1.96, 8.317, -3.921], [5.881, 2.772, -3.921], [5.881, 8.317, -3.921], [0.0, 9.703, -3.921], [0.0, 4.158, -3.921], [3.921, 9.703, -3.921], [3.921, 4.158, -3.921], [3.921, 5.545, -1.96], [3.921, 0.0, -1.96], [0.0, 5.545, -1.96], [0.0, 0.0, -1.96], [1.96, 1.386, -1.96], [1.96, 6.931, -1.96], [5.881, 1.386, -1.96], [5.881, 6.931, -1.96], [5.881, 8.317, 0.0], [5.881, 2.772, 0.0], [1.96, 8.317, 0.0], [1.96, 2.772, 0.0], [3.921, 4.158, 0.0], [3.921, 9.703, 0.0], [0.0, 4.158, 0.0], [0.0, 9.703, 0.0], [0.0, 0.0, 1.96], [0.0, 5.545, 1.96], [3.921, 0.0, 1.96], [3.921, 5.545, 1.96], [5.881, 6.931, 1.96], [5.881, 1.386, 1.96], [1.96, 6.931, 1.96], [1.96, 1.386, 1.96], [1.96, 2.772, 3.921], [1.96, 8.317, 3.921], [5.881, 2.772, 3.921], [5.881, 8.317, 3.921], [0.0, 9.703, 3.921], [0.0, 4.158, 3.921], [3.921, 9.703, 3.921], [3.921, 4.158, 3.921], [3.937, 5.584, 5.835], [3.898, -0.044, 5.928], [0.0, 5.538, 5.93], [-0.01, -0.022, 5.9], [1.949, 1.372, 5.887], [1.958, 6.94, 5.852], [5.864, 1.338, 5.849], [5.9, 6.965, 5.928], [3.947, 4.136, 7.713], [1.922, 8.323, 7.804], [5.891, 2.75, 7.765], [1.972, 2.799, 7.828], [7.824, 9.732, 7.909], [7.807, 4.125, 7.901], [3.92, 9.691, 7.96], [5.892, 8.316, 7.956], [1.731, 6.61, 9.453], [3.893, 5.565, 9.618], [5.944, 1.496, 9.775], [2.022, 1.441, 9.8], [4.02, 0.1, 9.889], [0.064, 0.071, 9.891], [5.818, 6.978, 10.001], [7.672, 5.22, 10.108], [1.173, 7.991, 11.365], [3.682, 4.237, 11.478], [5.816, 2.882, 11.867], [1.781, 2.851, 11.885], [4.604, 10.276, 12.005], [0.567, 10.359, 12.076], [3.243, 6.698, 12.19], [7.107, 6.642, 12.204], [7.78, 4.409, 12.588], [5.206, 7.979, 12.754], [2.595, 0.57, 12.85], [7.695, 1.503, 12.884], [5.228, 5.251, 12.911], [2.609, 9.014, 12.921], [3.871, 2.88, 13.586], [2.538, 4.803, 13.594], [7.787, 8.52, 13.632], [1.284, 6.627, 13.664], [6.51, 10.345, 13.672], [5.178, 1.101, 13.69], [6.476, 3.392, 14.31], [1.212, 2.435, 14.315], [1.298, 10.818, 14.374], [3.886, 9.88, 14.426], [3.917, 7.124, 14.443], [6.472, 6.154, 14.465], [0.584, 4.743, 15.174], [5.841, 8.484, 15.241], [4.494, 4.762, 15.23], [1.915, 8.494, 15.259], [3.201, 1.103, 15.262], [7.156, 1.086, 15.286], [5.178, 2.472, 16.024], [2.552, 3.408, 16.048], [2.534, 6.154, 16.048], [5.191, 10.803, 16.07], [-0.025, 7.087, 16.067], [7.778, 9.848, 16.083], [3.879, 8.478, 16.863], [6.486, 4.79, 16.829], [1.262, 1.09, 16.864], [2.57, 10.33, 16.866], [5.183, 6.625, 16.849], [-0.042, 2.948, 16.84], [3.876, 1.554, 17.651], [6.504, 8.949, 17.65], [1.26, 5.252, 17.617], [6.482, 0.62, 17.663], [1.256, 8.011, 17.657], [3.856, 4.316, 17.63], [0.613, 10.33, 18.481], [3.224, 6.628, 18.462], [5.83, 2.943, 18.44], [4.526, 10.321, 18.47], [7.136, 6.629, 18.472], [1.91, 2.944, 18.465], [2.571, 8.938, 19.284], [5.183, 5.247, 19.287], [-0.05, 1.556, 19.26], [2.571, 0.632, 19.257], [5.179, 8.014, 19.304], [-0.058, 4.317, 19.261], [1.266, 6.651, 20.072], [3.884, 2.953, 20.072], [6.479, 10.311, 20.088], [-0.053, 8.476, 20.1], [2.589, 4.787, 20.077], [5.183, 1.091, 20.055]]}, "structure_relaxed_in_r2scan": {"lattice_angstrom": [[7.841, 0.0, 0.0], [0.0, 11.089, 0.0], [-3.623, 2.991, 36.102]], "species": ["Cr", "Cr", "Cr", "Cr", "Cr", "Cr", "Ga", "Ga", "Ga", "Ga", "Ga", "Ga", "Cr", "Cr", "Cr", "Cr", "Cr", "Cr", "Cr", "Cr", "Cr", "Cr", "Cr", "Cr", "Cr", "Cr", "Cr", "Cr", "Cr", "Cr", "Si", "Si", "Si", "Si", "Si", "Ge", "Si", "Si", "Ga", "Ge", "Ge", "Si", "Ge", "Ge", "Si", "Si", "Ge", "Ge", "Ge", "Si", "Ge", "Si", "Si", "Si", "Si", "Si", "Ge", "Ge", "Ge", "Ge", "Si", "Si", "Si", "Si", "Ge", "Ge", "Ge", "Ge", "Si", "Si", "Si", "Si", "Ge", "Ge", "Ge", "Ge", "Si", "Si", "Si", "Si", "Ge", "Ge", "Ge", "Ge", "Si", "Si", "Si", "Si", "Ge", "Ge", "Ge", "Ge", "Si", "Si", "Si", "Si", "Ge", "Ge", "Ge", "Ge", "Si", "Si", "Si", "Si", "Ge", "Ge", "Ge", "Ge", "Ge", "Si", "Si", "Si", "Ge", "Ge", "Ge", "Si", "Ge", "Si", "Ge", "Ge", "Si", "Si", "Ge", "Si", "Ge", "Si", "Ge", "Ge", "Ge", "Si", "Si", "Si", "Cr", "Cr", "Cr", "Cr", "Cr", "Cr", "Cr", "Cr", "Cr", "Cr", "Cr", "Cr", "Cr", "Cr", "Cr", "Cr", "Cr", "Cr", "Ga", "Ga", "Ga", "Ga", "Ga", "Ga", "Cr", "Cr", "Cr", "Cr", "Cr", "Cr", "Cr", "Cr", "Cr", "Cr", "Cr", "Cr", "Cr", "Cr", "Cr", "Cr", "Cr", "Cr", "Ga", "Ga", "Ga", "Ga", "Ga", "Ga", "Cr", "Cr", "Cr", "Cr", "Cr", "Cr", "Cr", "Cr", "Cr", "Cr", "Cr", "Cr"], "cartesian_positions_angstrom": [[2.287, 0.426, -15.215], [7.49, 6.834, -15.196], [7.518, 4.106, -15.193], [4.885, 10.572, -15.181], [2.244, 3.175, -15.181], [4.873, 7.792, -15.174], [6.862, 9.164, -14.416], [4.238, 1.822, -14.416], [2.901, 9.189, -14.401], [5.523, 5.474, -14.365], [0.316, 1.792, -14.319], [1.628, 5.47, -14.306], [6.211, 0.417, -13.617], [3.541, 6.858, -13.613], [1.003, 7.805, -13.61], [6.163, 3.15, -13.535], [0.918, 10.545, -13.56], [3.601, 4.119, -13.504], [4.89, 9.195, -12.869], [3.595, 11.041, -12.848], [2.308, 1.771, -12.752], [6.198, 7.346, -12.742], [7.49, 5.474, -12.778], [0.952, 3.628, -12.702], [7.417, 9.633, -11.967], [4.856, 2.149, -11.985], [2.323, 8.736, -11.918], [7.595, 1.432, -11.772], [4.928, 5.144, -11.904], [2.093, 5.84, -11.683], [4.216, 7.42, -11.437], [5.536, 10.991, -11.408], [0.328, 7.457, -11.382], [1.619, 10.951, -11.346], [6.718, 3.626, -11.294], [3.048, 3.606, -11.18], [1.521, 1.985, -10.298], [0.301, 5.204, -10.248], [3.603, 10.034, -10.237], [6.194, 6.777, -9.956], [7.412, 10.788, -9.812], [3.869, 5.513, -9.794], [5.833, 1.747, -9.798], [2.31, 7.394, -9.757], [1.933, 2.669, -7.996], [5.884, 8.219, -7.905], [0.116, 4.234, -7.936], [3.974, 9.69, -7.842], [3.855, 4.141, -7.82], [5.933, 2.932, -7.77], [7.796, 9.654, -7.699], [1.982, 8.38, -7.662], [-0.006, 0.038, -5.84], [0.015, 5.533, -5.899], [3.954, 0.023, -5.906], [3.909, 5.528, -5.869], [5.883, 6.902, -5.896], [5.894, 1.432, -5.889], [1.956, 6.897, -5.819], [1.971, 1.38, -5.932], [1.96, 2.772, -3.921], [1.96, 8.317, -3.921], [5.881, 2.772, -3.921], [5.881, 8.317, -3.921], [0.0, 9.703, -3.921], [0.0, 4.158, -3.921], [3.921, 9.703, -3.921], [3.921, 4.158, -3.921], [3.921, 5.545, -1.96], [3.921, 0.0, -1.96], [0.0, 5.545, -1.96], [0.0, 0.0, -1.96], [1.96, 1.386, -1.96], [1.96, 6.931, -1.96], [5.881, 1.386, -1.96], [5.881, 6.931, -1.96], [5.881, 8.317, 0.0], [5.881, 2.772, 0.0], [1.96, 8.317, 0.0], [1.96, 2.772, 0.0], [3.921, 4.158, 0.0], [3.921, 9.703, 0.0], [0.0, 4.158, 0.0], [0.0, 9.703, 0.0], [0.0, 0.0, 1.96], [0.0, 5.545, 1.96], [3.921, 0.0, 1.96], [3.921, 5.545, 1.96], [5.881, 6.931, 1.96], [5.881, 1.386, 1.96], [1.96, 6.931, 1.96], [1.96, 1.386, 1.96], [1.96, 2.772, 3.921], [1.96, 8.317, 3.921], [5.881, 2.772, 3.921], [5.881, 8.317, 3.921], [0.0, 9.703, 3.921], [0.0, 4.158, 3.921], [3.921, 9.703, 3.921], [3.921, 4.158, 3.921], [3.943, 5.596, 5.826], [3.902, -0.04, 5.918], [0.007, 5.553, 5.919], [-0.006, -0.016, 5.889], [1.954, 1.369, 5.877], [1.964, 6.95, 5.855], [5.865, 1.334, 5.838], [5.905, 6.974, 5.924], [3.948, 4.142, 7.691], [1.93, 8.333, 7.81], [5.902, 2.766, 7.725], [1.972, 2.811, 7.796], [7.83, 9.748, 7.898], [7.809, 4.149, 7.889], [3.931, 9.704, 7.948], [5.902, 8.319, 7.952], [1.704, 6.61, 9.455], [3.886, 5.549, 9.603], [5.955, 1.537, 9.751], [2.047, 1.463, 9.781], [4.057, 0.114, 9.875], [0.077, 0.09, 9.866], [5.807, 6.982, 9.998], [7.661, 5.2, 10.119], [1.199, 8.001, 11.384], [3.676, 4.25, 11.504], [5.858, 2.883, 11.88], [1.729, 2.862, 11.887], [4.571, 10.276, 12.018], [0.565, 10.359, 12.048], [3.278, 6.715, 12.273], [7.093, 6.657, 12.215], [7.749, 4.438, 12.598], [5.221, 7.994, 12.752], [2.547, 0.538, 12.91], [7.683, 1.469, 12.917], [5.24, 5.221, 12.942], [2.578, 9.046, 12.953], [3.888, 2.859, 13.614], [2.52, 4.782, 13.603], [7.781, 8.537, 13.646], [1.274, 6.618, 13.68], [6.512, 10.334, 13.676], [5.186, 1.108, 13.708], [6.46, 3.388, 14.36], [1.241, 2.439, 14.335], [1.291, 10.81, 14.412], [3.908, 9.859, 14.486], [3.933, 7.116, 14.495], [6.468, 6.156, 14.498], [0.567, 4.726, 15.186], [5.856, 8.476, 15.257], [4.483, 4.754, 15.251], [1.922, 8.484, 15.273], [3.206, 1.09, 15.273], [7.162, 1.095, 15.298], [5.182, 2.463, 16.049], [2.549, 3.393, 16.064], [2.524, 6.145, 16.062], [5.184, 10.806, 16.073], [-0.01, 7.082, 16.071], [7.779, 9.846, 16.108], [3.883, 8.468, 16.88], [6.482, 4.785, 16.848], [1.262, 1.085, 16.869], [2.564, 10.32, 16.876], [5.18, 6.622, 16.866], [-0.04, 2.947, 16.871], [3.873, 1.543, 17.683], [6.502, 8.943, 17.665], [1.251, 5.242, 17.649], [6.486, 0.628, 17.69], [1.259, 8.003, 17.684], [3.862, 4.309, 17.65], [0.606, 10.321, 18.51], [3.231, 6.62, 18.48], [5.828, 2.941, 18.472], [4.526, 10.311, 18.488], [7.126, 6.623, 18.49], [1.916, 2.94, 18.497], [2.56, 8.928, 19.321], [5.179, 5.234, 19.342], [-0.052, 1.548, 19.291], [2.576, 0.626, 19.283], [5.176, 8.012, 19.358], [-0.056, 4.314, 19.305], [1.263, 6.644, 20.093], [3.884, 2.952, 20.114], [6.472, 10.309, 20.121], [-0.062, 8.458, 20.128], [2.594, 4.788, 20.116], [5.183, 1.08, 20.092]]}}], "notes_on_the_results": {"notes": ["the search could add or remove atoms at the chemical potentials given, as if from a reservoir, and the interface energy includes what that gained; had the two crystals been their only source, with pure elements left over, the same cells would give 1.30 J/m², or less if those elements reacted in turn"]}, "run_times": ["structure search with the learned potential PET-MAD, 2 runs (154 to 192 atoms): 508 to 694 s each on 16 vCPUs (Intel Xeon).", "r²SCAN relaxation in our DFT code (192 atoms): 269 s on 16 vCPUs (AMD EPYC).", "r²SCAN single point in our DFT code (192 atoms): 1,086 s on 16 vCPUs (AMD EPYC)."]}